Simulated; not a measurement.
{"formula": "Al2Te5", "space_group": "C2/m", "property": "Raman spectrum", "method": {"name": "harmonic modes at Γ, from force constants by displacements in r²SCAN+rVV10, and Born charges and Raman tensors by perturbation theory in r²SCAN, with Placzek's formula for a powder's areas at 532 nm and 300 K, off resonance", "program": "The DFT code, with our own scripts for the modes, their symmetries and their areas", "known_error": "In our tests on 40 insulators, half of 110 measured Raman lines were met within 1.4%, and nine in ten within 7%; the line of largest area was the one that is measured strongest in 8 of 10 crystals (whose spectra we took from memory), and no efficiency was set against a measured one."}, "notes": ["Strongest means of largest area. Widths aren't calculated, and a narrow line may stand taller.", "Only a few kinds of bond are examined in naming a mode's motion, so it may also stretch others.", "The values leave out spin–orbit coupling.", "The remaining notes are on the crystal's structure and ground state.", "Without spin–orbit coupling, a narrow gap in r²SCAN+rVV10 of a compound of Sb, Te, Hg or Tl can be too wide as well as too narrow."], "caution": "Some of these results are doubtful; see the notes after them.", "values": {"lines_allowed_by_symmetry": 9, "strongest_line_cm-1": 142, "strongest_line_percent_of_area": 33, "strongest_line_efficiency_1e-9_per_cm_per_sr": 10000, "total_efficiency_1e-9_per_cm_per_sr": 31000, "lines": [{"frequency_cm-1": 53, "symmetry": "Ag", "area_percent_of_strongest": 37, "kinetic_energy_and_motion": "Te 90%"}, {"frequency_cm-1": 74, "symmetry": "Bg", "area_percent_of_strongest": 18, "kinetic_energy_and_motion": "Te 85%"}, {"frequency_cm-1": 89, "symmetry": "Ag", "area_percent_of_strongest": 17, "kinetic_energy_and_motion": "Te 91%"}, {"frequency_cm-1": 103, "symmetry": "Bg", "area_percent_of_strongest": 42, "kinetic_energy_and_motion": "Te 100%"}, {"frequency_cm-1": 115, "symmetry": "Ag", "area_percent_of_strongest": 72, "kinetic_energy_and_motion": "Te 100%"}, {"frequency_cm-1": 142, "symmetry": "Ag", "area_percent_of_strongest": 100, "kinetic_energy_and_motion": "Te 100%"}, {"frequency_cm-1": 243, "symmetry": "Bg", "area_percent_of_strongest": 6, "kinetic_energy_and_motion": "Al 85%; stretches Al–Te"}, {"frequency_cm-1": 248, "symmetry": "Ag", "area_percent_of_strongest": 5, "kinetic_energy_and_motion": "Al 90%; stretches Al–Te"}, {"frequency_cm-1": 380, "symmetry": "Ag", "area_percent_of_strongest": 6, "kinetic_energy_and_motion": "Al 91%; stretches Al–Te"}], "optical_modes_by_where_symmetry_allows_them": {"Raman": "6Ag + 3Bg", "infrared": "3Au + 6Bu"}, "mean_electronic_permittivity": 10.01}, "structure": {"cell": {"a": 13.705, "b": 4.168, "c": 9.945, "beta": 126.79}, "sites": [["Al", "4i", 0.3726, 0, 0.5972], ["Te", "2a", 0, 0, 0], ["Te", "4i", 0.182, 0, 0.607], ["Te", "4i", 0.4116, 0, 0.1242]], "relaxed_in": "r²SCAN+rVV10", "starting_structure": "a calculated one from the Materials Project"}, "ground_state": {"method": "r²SCAN+rVV10", "program": "dft", "energy_above_hull_meV_per_atom": 0, "magnetic_order": "none"}, "notes_on_the_results": {"notes": ["The line at 115 cm⁻¹ is 72% as strong as the strongest, so the calculation's error could make them change places.", "In the vibration at 142 cm⁻¹, with the largest move of an atom taken as 0.1 Å, the first-order changes of length include +0.05 to +0.07 Å for Al–Te (2.57 to 2.68 Å long, and changing most at 2.67).", "For the three strongest lines, the sites with at least 15% of the kinetic energy are: Te2 (77%) and Te3 (22%) in the Ag line at 142 cm⁻¹; Te3 (97%) in the Ag line at 115 cm⁻¹; Te3 (100%) in the Bg line at 103 cm⁻¹. An element's sites are numbered in the structure's order.", "With a least direct gap of only 1.57 eV in r²SCAN+rVV10, the Raman strengths are rough, and in our test a gap of 1.2 eV gave ZnO the wrong strongest line. They grow fast as a gap narrows, so any error in the gap shows in them, and a laser of 2.33 eV that is near the real gap, or above it, gives other strengths, by resonance.", "A separate calculation of its harmonic spectrum, by frozen waves, found no imaginary mode at its own wavevectors."]}, "run_times": {"this_property": ["r²SCAN+rVV10 finite-difference Γ-point phonons with their ground state (7 atoms, 81 k-points): 98 s on 4 vCPUs (Intel Xeon 6975P-C).", "r²SCAN DFPT permittivity and Born charges with their ground state (7 atoms, 81 k-points, 192-point k-mesh for the density and further k-points of its own for the field's response): 43 s on 16 vCPUs (AMD EPYC).", "r²SCAN DFPT Raman tensors and χ⁽²⁾ with their ground state (7 atoms, 108 k-points, 1,176-point k-mesh for the density and further k-points of its own for the field's response): 6.7 min on 16 vCPUs (AMD EPYC).", "Together these used 2.1 vCPU-hours."]}}